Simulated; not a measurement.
{"formula": "MgHgZn2Se4", "space_group": "I-42m", "property": "Pockels effect", "method": {"name": "r²SCAN perturbation theory for χ⁽²⁾, the Raman tensors and the Born charges, and r²SCAN+rVV10 finite displacements for the vibrations at Γ, in a clamped cell at 0 K and at low optical frequency", "program": "The DFT code, with our own scripts for combining those by Veithen, Gonze and Ghosez's formula", "known_error": "In our tests on three crystals whose gaps in r²SCAN are under 1.5 eV, CdSe's r was 0.9 times the measured one, GaAs's 1.4 times, and CuCl's had the wrong sign."}, "notes": ["r is in Voigt's notation, with x, y and z along a, b and c. Symmetry gives the entries that aren't listed, and all change sign in the inverted crystal.", "Each largest value is over all polarisations of the light and directions of the field. The field's sense, which isn't given, is the one that makes r positive, and its parts' signs follow that.", "A field E changes the refractive index n by −n³rE/2.", "The tests that give the known error had no compound of Hg.", "The values leave out spin–orbit coupling.", "The remaining notes are on the crystal's structure and ground state.", "The gap in r²SCAN+rVV10 is typically 20 to 30% too narrow, by our tests.", "With spin–orbit coupling a gap in r²SCAN+rVV10 is usually too narrow, so it needn't be nearer the real one than the gap without."], "values": {"largest_r_pm_per_V": 5.66, "largest_n3r_pm_per_V": 93.6, "largest_n3r_over_the_permittivity_along_the_field_pm_per_V": 8.72, "of_the_largest_r": {"light_polarised": "at θ = 59° from z and φ = 45° from x", "field": "at θ = 47° from z and φ = 45° from x", "electrons_part_pm_per_V": 3.52, "ions_part_pm_per_V": 2.14, "clamped_permittivity_along_the_field": 10.7, "vibrations_that_give_most": [{"frequency_cm-1": 53, "part_pm_per_V": 1.16, "kinetic_energy": "52% on Hg and 35% on Se"}, {"frequency_cm-1": 41, "part_pm_per_V": 0.81, "kinetic_energy": "49% on Hg, 26% on Se and 26% on Zn"}]}, "r_pm_per_V": {"r63": -5.25, "r41": -4.69}, "electrons_parts_pm_per_V": {"r63": -3.09, "r41": -3.05}, "ions_parts_pm_per_V": {"r63": -2.16, "r41": -1.64}, "refractive_indices_for_light_polarised": {"across c": 2.544, "along c": 2.558}}, "structure": {"cell": {"a": 5.789, "c": 11.845}, "sites": [["Mg", "2a", 0, 0, 0], ["Hg", "2b", 0, 0, 0.5], ["Zn", "4d", 0, 0.5, 0.25], ["Se", "8i", 0.2421, 0.2421, 0.1352]], "relaxed_in": "r²SCAN+rVV10", "starting_structure": "a calculated one from the Alexandria database"}, "ground_state": {"method": "r²SCAN+rVV10", "program": "dft", "energy_above_hull_meV_per_atom": 29, "magnetic_order": "none"}, "notes_on_the_results": {"notes": ["The electrons' response keeps r²SCAN's own gap, which is about 1.5 eV on its k-mesh, though a mesh can miss the band edges. The cell is clamped, as above its acoustic resonances, so the part that a piezoelectric strain adds is left out.", "The product n³r is largest for about the same light and field as r.", "The ratio of n³r to the clamped permittivity along the field is largest for about the same light and field as r."]}, "run_times": {"this_property": ["r²SCAN DFPT Raman tensors and χ⁽²⁾ with their ground state (8 atoms, 4×4×4 k-mesh, 8×8×8 k-mesh for the density and further k-points of its own for the field's response): 8.9 min on 16 vCPUs (AMD EPYC).", "r²SCAN+rVV10 finite-difference Γ-point phonons with their ground state (8 atoms, 147 k-points): 79 s on 16 vCPUs (AMD EPYC).", "r²SCAN DFPT permittivity and Born charges with their ground state (8 atoms, 147 k-points, further k-points of its own for the field's response): 34 s on 16 vCPUs (AMD EPYC).", "Together these used 2.9 vCPU-hours."]}}